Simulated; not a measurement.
{"formula": "ScTe5", "space_group": "Cmcm", "property": "band gap", "method": {"name": "HSE06, without phonons or spin–orbit coupling, but for the values that name the coupling", "program": "dft", "known_error": "In our tests HSE06 closed several narrow gaps, of up to 0.3 eV, and an optical one of 0.75 eV. A zero can also be false where the real crystal has a lower symmetry."}, "notes": ["The calculation keeps the crystal's symmetry, so it could miss a gap that needs orbitals or charges to order, or atoms to pair."], "structure": {"cell": {"a": 3.853, "b": 15.277, "c": 13.679}, "sites": [["Sc", "4c", 0, 0.1838, 0.25], ["Te", "4c", 0, 0.8321, 0.25], ["Te", "8f", 0, 0.29, 0.067], ["Te", "8f", 0, 0.4378, 0.6508]], "relaxed_in": "r²SCAN+rVV10", "starting_structure": "a calculated one from the Alexandria database"}, "values": {"band_gap_eV": 0.0, "band_gap_with_spin_orbit_eV": 0.0}, "ground_state": {"method": "r²SCAN+rVV10", "program": "dft", "energy_above_hull_meV_per_atom": 60, "band_gap_eV": 0.0, "band_gap_with_spin_orbit_eV": 0.0, "magnetic_order": "none"}, "notes_on_the_results": {"notes": ["When HSE06 is made self-consistent with spin–orbit coupling, there is still no gap."]}, "run_times": {"this_property": ["HSE06 single point with band energies (12 atoms, 40 k-points, bands at 10 k-points): 1.8 min on 32 vCPUs (AMD EPYC).", "r²SCAN+SOC single point with band energies (12 atoms, 80 k-points, with a search for the band edges over many further k-points): 81 s on 16 vCPUs (AMD EPYC).", "HSE06+SOC single point with band energies (12 atoms, 40 k-points, bands at 3 k-points): 90 min on 16 vCPUs (AMD EPYC).", "r²SCAN single point (12 atoms, 24 k-points): 12 s on 4 vCPUs (AMD EPYC).", "r²SCAN single point (12 atoms, 240 k-points): 20 s on 16 vCPUs (AMD EPYC).", "r²SCAN single point with band energies (12 atoms, 144 k-points, bands at 124 k-points): 22 s on 16 vCPUs (AMD EPYC).", "Together these used 26 vCPU-hours."]}}